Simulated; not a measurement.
{"formula": "CrOSe", "space_group": "C2/m", "property": "altermagnetism and spin splitting", "method": {"name": "r²SCAN", "program": "dft", "known_error": "Its classing of a given order agreed with a second analysis for all 137 antiferromagnets in our tests, so it is as sure as the calculated order and structure."}, "notes": ["The remaining notes are on the crystal's structure and ground state.", "r²SCAN can choose the wrong magnetic order, or give one to a crystal that really has none."], "caution": "The crystal's structure or ground state is in some doubt; see the notes after the results.", "values": {"is_altermagnet": false, "largest_spin_moment_within_a_sphere_μB": 2.46}, "structure": {"cell": {"a": 14.544, "b": 3.382, "c": 3.894, "beta": 102.95}, "sites": [["Cr", "4i", 0.1925, 0, 0.1993], ["O", "4i", 0.2216, 0, 0.7265], ["Se", "4i", 0.431, 0, 0.7735]], "relaxed_in": "r²SCAN", "starting_structure": "a calculated one from the Alexandria database"}, "ground_state": {"method": "r²SCAN", "program": "dft", "energy_above_hull_meV_per_atom": 190, "magnetic_order": "antiferromagnetic"}, "notes_on_the_results": {"notes": ["In the calculated order, spins are opposed in all of the Cr–Cr pairs at 3.04 Å and in all at 3.06 Å. The real crystal's pattern can be another.", "It isn't an altermagnet, since an inversion takes one spin's atoms to the other's, which makes the two spins' bands the same at every k-point. None of the orders that were searched is one.", "The remaining notes are on the crystal's structure and ground state.", "Without a U, the gap in r²SCAN of a compound with moments on an open d shell can be several times too narrow."]}}